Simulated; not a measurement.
{"formula": "WCr2Rh9", "space_group": "R3m", "property": "magnetic ground state among collinear orders", "method": {"name": "r²SCAN", "program": "dft", "known_error": "On metals of V to Ni other than oxides and halides in our tests, it told rightly whether a magnet has a net moment or is an antiferromagnet in 82 of 96, made strong magnets' net moments 14% too large on average, and gave moments to 13 of 22 that have no magnetic order. Its competing phases and elements may have used any of our builds. Put on one zero, their energies agreed within 0.13 meV per atom in nine of ten, but about one magnetic run in fifty ended in another state."}, "notes": ["The moments are spins alone, and a site's is that within a sphere whose radius is about 0.4 of its atom's shortest bond.", "A label such as Cr1 counts that element's sites, in the structure's order.", "The values with spin–orbit coupling rest on a further run, with no atom moved and the spins started along c. All the others leave it out.", "The polarisation is averaged over about 0.1 eV.", "Moments that are too large can reverse the polarisation's sign, as they do in iron.", "r²SCAN puts the magnetic metals Cr, Fe and Co too low in energy beside many of their compounds, so one that has been made can seem unstable, most of all where that element is among its competing phases.", "In our tests r²SCAN made most magnetic metals' net moments too large, a few by over half. A weak moment can be several times too large, and even a large one may not be real."], "caution": "Some of these results are doubtful; see the notes after them.", "values": {"magnetic_order": "ferrimagnetic", "kind_of_order_is_decided_in_this_method": true, "net_moment_μB_per_formula_unit": 0.46, "magnetisation_T": 0.032, "site_moments_μB": {"W": 0.03, "Cr1": -2.62, "Cr2": 2.76, "Rh1": 0.06}, "spin_polarisation_at_fermi_level_percent": 6, "with_spin_orbit": {"sizes_of_spin_moments_μB": {"Cr": {"from": 2.61, "to": 2.76}}, "net_spin_moment_μB_per_formula_unit": 0.45}, "without_it_on_the_same_k_points": {"sizes_of_spin_moments_μB": {"Cr": {"from": 2.61, "to": 2.77}}, "net_spin_moment_μB_per_formula_unit": 0.45}, "list_of_orders": [{"order": "the ground state's order (spins opposed in all of the Cr1–Cr2 pairs at 3.82 Å and all at 4.32 Å)", "energy_meV_per_magnetic_atom": -50}, {"order": "parallel spins", "energy_meV_per_magnetic_atom": 0}, {"order": "spins opposed in all of the Cr1–Cr2 pairs at 3.82 Å and none at 4.32 Å", "energy_meV_per_magnetic_atom": 2.1}, {"order": "spins opposed in none of the Cr1–Cr2 pairs at 3.82 Å and all at 4.32 Å", "energy_meV_per_magnetic_atom": 11.3}]}, "structure": {"cell": {"a": 5.402, "c": 19.582}, "sites": [["W", "3a", 0, 0, 0], ["Cr", "3a", 0, 0, 0.2197], ["Cr", "3a", 0, 0, 0.44], ["Rh", "9b", 0.1672, 0.8328, 0.5545], ["Rh", "9b", 0.1652, 0.8348, 0.331], ["Rh", "9b", 0.1659, 0.8341, 0.7761]], "relaxed_in": "r²SCAN", "starting_structure": "a calculated one, made by putting other elements into a structure from the Materials Project or the Crystallography Open Database and relaxing it with the learned potential PET-OMat"}, "ground_state": {"method": "r²SCAN", "program": "dft", "energy_above_hull_meV_per_atom": 20}, "notes_on_the_results": {"notes": ["By their coarse meshes of k-points, the list's energies can be several meV off.", "Spins are opposed in all of the Cr1–Cr2 pairs at 3.82 Å and in all at 4.31 Å.", "This is the lowest state found from nine collinear starts. The list's distances and energies, per Cr, are from rougher runs with fewer k-points, on the structure relaxed from parallel spins. With the two compared states relaxed and with the full k-points, this state lies 52 meV per Cr below parallel spins. The list leaves out further states, from +64 up."]}}